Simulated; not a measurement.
{"formula": "WCo2Ni", "space_group": "I4/mmm", "property": "Bader charges", "method": {"name": "r²SCAN, with Bader's analysis of the density", "program": "our DFT code", "known_error": "In our tests on over 100 crystals, our DFT code's and VASP's mean charges of an element differed by 0.01 e in the median, and by about 0.3 e at most, in perchlorates, where our DFT code's match a calculation with all the electrons."}, "notes": ["A Bader charge is not an oxidation state: in a salt it's usually smaller, and in an alloy it also counts how the atoms share the space.", "Our own script averages the atoms' charges, and gives any maximum of the density on a bond between two like atoms of a non-metal or metalloid to those atoms.", "Electrons between the atoms, as in an electride, count as an atom's unless the density has a maximum there.", "The values leave out spin–orbit coupling.", "The remaining notes are on the crystal's structure and ground state.", "r²SCAN puts the magnetic metals Cr, Fe and Co too low in energy beside many of their compounds, so one that has been made can seem unstable, most of all where that element is among its competing phases.", "r²SCAN can give a metal moments that are too large, or that the real one lacks, and can choose the wrong order."], "values": {"mean_charges_e": {"W": 0.69, "Co": -0.2, "Ni": -0.29}, "mean_basin_volumes_Å3": {"W": 13.8, "Co": 11.0, "Ni": 11.0}}, "structure": {"cell": {"a": 3.66, "c": 6.975}, "sites": [["W", "2a", 0, 0, 0], ["Co", "4d", 0, 0.5, 0.25], ["Ni", "2b", 0, 0, 0.5]], "relaxed_in": "r²SCAN", "starting_structure": "a calculated one from the Alexandria database"}, "ground_state": {"method": "r²SCAN", "program": "our DFT code", "energy_above_hull_meV_per_atom": 126, "magnetic_order": "antiferromagnetic"}, "run_times": {"this_property": ["Our DFT code, r²SCAN single point with Bader charges (4 atoms, 4,500 k-points, spin-polarised): 4.0 min on 4 vCPUs (AMD EPYC)."]}}